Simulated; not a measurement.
{"formula": "Li3AgS2", "space_group": "Ibam", "property": "band gap", "method": {"name": "HSE06, without phonons or spin–orbit coupling, but for the values that name the coupling", "program": "dft", "known_error": "In our tests on 80 compounds of Cu or Ag, HSE06 missed the measured gap by 0.35 eV on average, and was usually too narrow."}, "notes": ["Coordinates of k are in the reciprocal axes of the conventional cell."], "structure": {"cell": {"a": 5.875, "b": 11.633, "c": 6.054}, "sites": [["Li", "4a", 0, 0, 0.25], ["Li", "8g", 0, 0.2647, 0.25], ["Ag", "4d", 0.5, 0, 0], ["S", "8j", 0.2108, 0.1401, 0]], "relaxed_in": "r²SCAN", "starting_structure": "a calculated one, made by putting other elements into a structure from the Materials Project or the Crystallography Open Database and relaxing it with the learned potential PET-OMat"}, "values": {"band_gap_eV": 3.18, "gap_type": "direct", "valence_top_at": "zone-boundary point k = (0, 1, 0)", "conduction_bottom_at": "zone-boundary point k = (0, 1, 0)", "least_direct_gap_eV": 3.18, "band_gap_with_spin_orbit_eV": 3.16}, "ground_state": {"method": "r²SCAN", "program": "dft", "energy_above_hull_meV_per_atom": 8, "band_gap_eV": 2.67, "magnetic_order": "none"}, "notes_on_the_results": {"notes": ["The conduction bands are as low at Γ, to within 0.01 eV.", "The gap with spin–orbit coupling is HSE06's, less the 0.02 eV that the coupling takes from the gap in r²SCAN on this structure."]}, "run_times": {"this_property": ["HSE06 single point with band energies (12 atoms, 48 k-points, bands at 2 k-points): 18 s on 16 vCPUs (Intel Xeon).", "r²SCAN+SOC single point with band energies (12 atoms, 48 k-points, with a search for the band edges over many further k-points): 13 s on 16 vCPUs (Intel Xeon).", "Together these used 8.3 vCPU-minutes.", "Of these, the runs added for a study of the band edges with spin–orbit coupling (methods run: r²SCAN+SOC) used 3.5 vCPU-minutes.", "A calculation may also rest on runs that weren't added for it."]}}